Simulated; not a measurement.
{"formula": "LaGaF6", "space_group": "Fm-3m", "property": "electronic permittivity and Born charges", "method": {"name": "HSE06 perturbation theory, with the ions held, on the structure from r²SCAN", "program": "dft", "known_error": "In our tests of HSE06 on 19 crystals without moments, the electronic permittivity was typically 2% from the measured one, and at worst 35% too low."}, "notes": ["The indices and the reflectance, at normal incidence, hold well below the gap and above the vibrations, and the polarisability is by Clausius and Mossotti's relation.", "Tensors have x along a and y in the plane of a and b, and a Born tensor is that of the atom at its site's listed position, with a row for each direction of the field.", "The structure's stability wasn't tested in HSE06.", "The remaining notes are on the crystal's structure and ground state.", "The gap of a halide in r²SCAN is typically 25 to 35% too narrow, by our tests."], "structure": {"cell": {"a": 8.439}, "sites": [["La", "4a", 0, 0, 0], ["Ga", "4b", 0.5, 0.5, 0.5], ["F", "24e", 0.2761, 0, 0]], "relaxed_in": "r²SCAN", "starting_structure": "a calculated one from the Alexandria database"}, "values": {"electronic_permittivity": 1.92, "refractive_index": 1.39, "principal_refractive_indices": [1.386, 1.386, 1.386], "birefringence": 0.0, "reflectance_below_the_gap": 0.026, "electronic_polarisability_Å3_per_formula_unit": 8.42, "electronic_permittivity_tensor": [[1.92, 0, 0], [0, 1.92, 0], [0, 0, 1.92]], "born_charges_e": [{"site": "La", "mean": 3.85}, {"site": "Ga", "mean": 3.36}, {"site": "F", "mean": -1.2, "tensor": [[-2.24, 0, 0], [0, -0.69, 0], [0, 0, -0.69]]}]}, "ground_state": {"method": "r²SCAN", "program": "dft", "energy_above_hull_meV_per_atom": 82, "magnetic_order": "none"}, "run_times": {"this_property": ["HSE06 single point (8 atoms, 16 k-points): 8 s on 16 vCPUs (Intel Xeon).", "HSE06 DFPT permittivity and Born charges with their ground state (8 atoms, 16 k-points, further k-points of its own for the field's response): 19 s on 16 vCPUs (Intel Xeon).", "Together these used 7.2 vCPU-minutes."]}}